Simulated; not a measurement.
{"property": "hyperfine couplings of a paramagnetic defect, as ESR and ENDOR would see them", "host": "hafnon, HfSiO₄", "formula": "HfSiO4", "defect": "P on a site of Si next to P on a site of Si", "symbol": "P_Si–P_Si", "charge": 1, "spin_S": "1/2", "method": "Every coupling is calculated by DFT, and not measured, in the plane-wave PAW program VASP 6.6.1 (a patched build), with the tensors as in Szász, Hornos, Marsman and Gali (Phys. Rev. B 88, 075202). Each is under its method's name: the screened hybrid HSE06; DD-PBE0, an unscreened hybrid with a share of 1/ε∞ = 0.269 of exact exchange (with ε∞ from r²SCAN in our DFT code); the meta-GGA r²SCAN; or the GGA PBEsol. With less exact exchange a trapped carrier tends to spread further. The cell has 180 sites, on r²SCAN's lattice from our DFT code, with the Γ point alone, a cutoff of 400 eV and the PAW files Hf_sv, O, P_GW and Si_GW. The starting structure and the spin came from an earlier search over sites, shapes and spins, in r²SCAN and HSE06 in our DFT code. HSE06 relaxed it at that spin, aiming at forces under 0.05 eV/Å. Each method was then made self-consistent at that one structure and spin, from HSE06's orbitals. The contact term includes VASP's perturbative term for the core's polarisation at O, which VASP finds with a GGA's potential in every method. It leaves out the frozen core's polarisation at Hf, P and Si. No quadrupole coupling is given for Hf, as the field gradient there depends too much on the PAW file or on spin–orbit coupling. The calculation is scalar-relativistic, with no spin–orbit coupling, and so has no g shift and no orbital term. It has no vibrations either. Nuclear spins, moments and abundances are from EasySpin's table, after Stone (IAEA INDC(NDS)-0658 and 0650).", "lab_check": "For nuclei other than transition-metal guests' own, the method passed its check against 73 measured couplings of 45 centres: HSE06's median error in a coupling's size was 7%, with 65 within 30%. DD-PBE0's was 7%, r²SCAN's 10% and PBEsol's 19%. HSE06's median error in 16 measured quadrupole couplings' sizes was 8%, and 58 of 71 centres had the point group of their source's model. Signs weren't checked, and many of the measured values were read from abstracts or from others' tables. Another 8 measured centres have no finished calculation.", "known_error": "In tests in HSE06 on a few centres, the largest coupling of the atom with the most spin changed by up to 7% in a cell twice as large (5 centres, in SiC, AlN, Si₃N₄ and HfO₂), by up to 3% with a higher cutoff and finer grids (9 centres), and by under 1% when relaxed further (10). In the first two of those tests, weaker couplings changed by up to 11% and 6%. All of those were at the Γ point. For five more centres in smaller cells of InGaZnO₄, In₂O₃ and ZnO, three of them at a mean-value point, the higher cutoff and finer grids changed none by over 4%. In narrower gaps the spin reaches further, and the errors are larger: for Se⁺ in Si, in PBEsol, 512 sites on a mesh changed the nearest Si's coupling by about 20%, and a weaker one by over a factor of two. Each PAW file was tested on a few small radicals or free ions, against all-electron X2C in PySCF in the same functional, with the coupling's operator by our own code. Each isotope below has VASP's error in a for the worst test with s-like spin, and for the worst with pure p or d spin, whose a comes from polarisation alone, where there was such a test. Those errors are percentages of the all-electron HSE06 value, and a positive one lies on the side away from zero. With p or d spin, much of r²SCAN's and PBEsol's difference from HSE06 in a is this error in the core's treatment, so b and the atoms' spins compare the functionals more fairly. The field gradients weren't tested in that way. Quadrupole couplings of B, Zn, Ga, Ge and In may be somewhat off. Searching 61 defects again, with three times the random moves, found a lower state at 7 of their 183 stable charges (4%).", "definitions": "Couplings are for H = S·A·I, with the state's whole spin S, and include the sign of the isotope's magnetic moment. The isotropic part a is the contact term. The axial part b is half of the dipolar principal value of largest size, so an axial tensor has a + 2b along its axis and a − b across it. At g = 2, 28.0 MHz splits a line by 1 mT. Vzz is the electric field gradient's principal value of largest size, and η is |Vxx − Vyy|/|Vzz|. In the methods other than HSE06, b and Vzz are from the principal values whose axes lie nearest to HSE06's. An atom's spin is the net spin, in electrons, of all the space that is nearer to it than to any other atom, so a vacancy's is shared among its neighbours. The parts by angular momentum are those within its PAW sphere, which misses much of a diffuse orbital and can take in some of a neighbour's. Places are in Å from the defect's middle. They and the axes are in the Cartesian frame of the primitive cell below. A small v is a vacancy.", "notes": ["In the search this charge was never the lowest, at any Fermi level in the gap, so it would be seen only out of equilibrium, as after light or irradiation."], "structure_in_HSE06": {"in_words": "One P lies on a 4-fold site of Si, with 4 O at 1.54 Å. One P lies on a 4-fold site of Si, with 4 O at 1.60 to 1.68 Å. Those two atoms are 3.47 Å apart.", "atoms_as_element_x_y_z_spin": ["P -0.08 1.56 0.75 0.00", "P 0.08 -1.56 -0.75 0.48", "O -1.27 1.58 -0.24 0.00", "O -0.05 0.39 1.74 0.01", "O -0.07 2.74 1.74 0.00", "O 1.08 1.56 -0.27 0.01", "O -0.03 -2.81 -1.75 0.03", "O -1.17 -1.65 0.26 0.02", "O 1.14 -2.02 0.47 0.17", "O -0.38 -0.47 -1.94 0.17"]}, "spin_on_all_atoms_by_element": {"HSE06": {"Hf": 0.04, "O": 0.47, "P": 0.48, "Si": 0.01}, "DD-PBE0": {"Hf": 0.04, "O": 0.47, "P": 0.48, "Si": 0.01}, "r²SCAN": {"Hf": 0.05, "O": 0.47, "P": 0.48, "Si": 0.01}, "PBEsol": {"Hf": 0.07, "O": 0.48, "P": 0.44, "Si": 0.01}}, "isotopes": {"³¹P": {"I": "1/2", "γ/2π_MHz/T": 17.251, "natural_abundance_percent": 100.0, "tests_on_radicals": {"with s-like spin": {"all_electron_a_in_HSE06_MHz": 1159, "VASP's_error_percent": {"HSE06": 2, "r²SCAN": -4, "PBEsol": 3}}, "with pure p spin": {"all_electron_a_in_HSE06_MHz": 131, "VASP's_error_percent": {"HSE06": 14, "r²SCAN": -21, "PBEsol": 31}}, "VASP's_error_in_b_in_HSE06_percent": -1}}, "¹⁷O": {"I": "5/2", "γ/2π_MHz/T": -5.774, "Q_barn": -0.0256, "natural_abundance_percent": 0.038, "tests_on_radicals": {"with s-like spin": {"all_electron_a_in_HSE06_MHz": -275, "VASP's_error_percent": {"HSE06": 3, "r²SCAN": 15, "PBEsol": 6}}, "with pure p spin": {"all_electron_a_in_HSE06_MHz": -58.8, "VASP's_error_percent": {"HSE06": 5, "r²SCAN": 69, "PBEsol": 19}}, "VASP's_error_in_b_in_HSE06_percent": 2}}, "¹⁷⁷Hf": {"I": "7/2", "γ/2π_MHz/T": 1.728, "Q_barn": 3.37, "natural_abundance_percent": 18.6, "tests_on_radicals": {"with pure d spin": "none", "with s-like spin": {"all_electron_a_in_HSE06_MHz": 511, "VASP's_error_percent": {"HSE06": 10, "r²SCAN": 10, "PBEsol": 12}}, "VASP's_error_in_b_in_HSE06_percent": -7}}, "²⁹Si": {"I": "1/2", "γ/2π_MHz/T": -8.465, "natural_abundance_percent": 4.6832, "tests_on_radicals": {"with s-like spin": {"all_electron_a_in_HSE06_MHz": -416, "VASP's_error_percent": {"HSE06": 1, "r²SCAN": -5, "PBEsol": 2}}, "with pure p spin": {"all_electron_a_in_HSE06_MHz": -145, "VASP's_error_percent": {"HSE06": 3, "r²SCAN": -15, "PBEsol": 8}}, "VASP's_error_in_b_in_HSE06_percent": -1}}}, "about_the_shells": "No symmetry was imposed on the runs. The approximate point group has those of the crystal's operations that keep the nearby atoms within 0.07 Å (0.2 Å in a flexible network, if its bonds match), and the main spins and their couplings within 15%, in HSE06 or on a mesh if one was run. Spins and tensors are averaged over it, since the supercell and its k-point often have less symmetry than the defect. Where they split like nuclei by more than that, the group found is too low. A shell is the nuclei of one element that lie about as far from the defect's middle and whose principal values match within about 5% of the largest, by symmetry or by chance. Its values are their mean, and its place, neighbours and axis are those of one of them. Only the defect's own atoms, those with the most spin and the most strongly coupled are given, and none that lies nearly as close to the defect's image in the next cell. The values are for one frozen structure, whose spin can be gathered on fewer atoms than ESR finds. A real centre that hops or tunnels between like distortions shows their average, and one on another of the host's sites may differ.", "approximate_point_group": "C1", "shells": [{"nucleus": "³¹P", "count": 1, "role": "the defect's own and the one with the most spin in HSE06", "place_Å": "0.08 -1.56 -0.75", "neighbours": "4 O at 1.60 to 1.68 Å", "spin_on_each_atom": {"HSE06": 0.48, "DD-PBE0": 0.481, "r²SCAN": 0.478, "PBEsol": 0.441}, "spin_in_its_sphere_in_HSE06": {"s": 0.132, "p": 0.164, "d": 0.045}, "isotropic_a_MHz": {"HSE06": 2970, "DD-PBE0": 2980, "r²SCAN": 2948, "PBEsol": 2774}, "axial_b_MHz": {"HSE06": 130, "DD-PBE0": 132, "r²SCAN": 128, "PBEsol": 112}, "principal_values_in_HSE06_MHz": [3230, 2860, 2819], "axis_of_b_in_HSE06": "0.72 0.69 -0.02"}, {"nucleus": "³¹P", "count": 1, "role": "the defect's own", "place_Å": "-0.08 1.56 0.75", "from_the_nearest_atom_with_the_most_spin_Å": 3.47, "neighbours": "4 O at 1.54 Å", "spin_on_each_atom": {"HSE06": 0.002, "DD-PBE0": 0.002, "r²SCAN": 0.002, "PBEsol": 0.003}, "isotropic_a_MHz": {"HSE06": -1.18, "DD-PBE0": -1.14, "r²SCAN": -0.43, "PBEsol": -1.18}, "axial_b_MHz": {"HSE06": 0.73, "DD-PBE0": 0.73, "r²SCAN": 0.78, "PBEsol": 0.79}, "principal_values_in_HSE06_MHz": [-2.15, -1.68, 0.28], "axis_of_b_in_HSE06": "-0.16 0.82 0.55"}, {"nucleus": "¹⁷O", "count": 1, "place_Å": "-0.38 -0.47 -1.94", "from_the_nearest_atom_with_the_most_spin_Å": 1.68, "neighbours": "1 P at 1.68 Å and 2 Hf at 2.11 to 2.19 Å", "spin_on_each_atom": {"HSE06": 0.173, "DD-PBE0": 0.174, "r²SCAN": 0.169, "PBEsol": 0.164}, "spin_in_its_sphere_in_HSE06": {"s": 0.017, "p": 0.125}, "isotropic_a_MHz": {"HSE06": -152, "DD-PBE0": -153, "r²SCAN": -157, "PBEsol": -140}, "core's_part_of_a_in_HSE06_MHz": 20.5, "axial_b_MHz": {"HSE06": -27.6, "DD-PBE0": -27.8, "r²SCAN": -27.2, "PBEsol": -24.7}, "principal_values_in_HSE06_MHz": [-207, -126, -124], "axis_of_b_in_HSE06": "0.66 -0.26 0.71", "quadrupole_coupling_eQVzz/h_MHz": {"HSE06": -4.25, "DD-PBE0": -4.26, "r²SCAN": -4.11, "PBEsol": -4.01}, "η_in_HSE06": 0.61}, {"nucleus": "¹⁷O", "count": 1, "place_Å": "1.14 -2.02 0.47", "from_the_nearest_atom_with_the_most_spin_Å": 1.68, "neighbours": "1 P at 1.68 Å and 2 Hf at 2.13 to 2.15 Å", "spin_on_each_atom": {"HSE06": 0.171, "DD-PBE0": 0.171, "r²SCAN": 0.166, "PBEsol": 0.161}, "spin_in_its_sphere_in_HSE06": {"s": 0.017, "p": 0.123}, "isotropic_a_MHz": {"HSE06": -150, "DD-PBE0": -151, "r²SCAN": -155, "PBEsol": -137}, "core's_part_of_a_in_HSE06_MHz": 20.2, "axial_b_MHz": {"HSE06": -27.2, "DD-PBE0": -27.4, "r²SCAN": -26.9, "PBEsol": -24.4}, "principal_values_in_HSE06_MHz": [-204, -124, -122], "axis_of_b_in_HSE06": "0.24 -0.65 0.72", "quadrupole_coupling_eQVzz/h_MHz": {"HSE06": -4.13, "DD-PBE0": -4.13, "r²SCAN": -3.99, "PBEsol": -3.9}, "η_in_HSE06": 0.58}, {"nucleus": "¹⁷O", "count": 1, "place_Å": "-0.03 -2.81 -1.75", "from_the_nearest_atom_with_the_most_spin_Å": 1.6, "neighbours": "1 P at 1.60 Å and 2 Hf at 2.23 to 2.29 Å", "spin_on_each_atom": {"HSE06": 0.028, "DD-PBE0": 0.028, "r²SCAN": 0.026, "PBEsol": 0.03}, "spin_in_its_sphere_in_HSE06": {"s": 0.002, "p": 0.017}, "isotropic_a_MHz": {"HSE06": -20.6, "DD-PBE0": -20.6, "r²SCAN": -22.4, "PBEsol": -21.8}, "core's_part_of_a_in_HSE06_MHz": 2.88, "axial_b_MHz": {"HSE06": -4.59, "DD-PBE0": -4.61, "r²SCAN": -4.38, "PBEsol": -4.48}, "principal_values_in_HSE06_MHz": [-29.8, -16.2, -15.9], "axis_of_b_in_HSE06": "0.69 0.59 0.42", "quadrupole_coupling_eQVzz/h_MHz": {"HSE06": -5.92, "DD-PBE0": -5.94, "r²SCAN": -5.76, "PBEsol": -5.48}, "η_in_HSE06": 0.42}, {"nucleus": "¹⁷O", "count": 1, "place_Å": "-1.17 -1.65 0.26", "from_the_nearest_atom_with_the_most_spin_Å": 1.61, "neighbours": "1 P at 1.61 Å and 2 Hf at 2.23 to 2.28 Å", "spin_on_each_atom": {"HSE06": 0.023, "DD-PBE0": 0.023, "r²SCAN": 0.021, "PBEsol": 0.026}, "spin_in_its_sphere_in_HSE06": {"s": 0.002, "p": 0.014}, "isotropic_a_MHz": {"HSE06": -16.5, "DD-PBE0": -16.4, "r²SCAN": -17.9, "PBEsol": -17.7}, "core's_part_of_a_in_HSE06_MHz": 2.39, "axial_b_MHz": {"HSE06": -3.94, "DD-PBE0": -3.96, "r²SCAN": -3.74, "PBEsol": -3.9}, "principal_values_in_HSE06_MHz": [-24.4, -12.7, -12.4], "axis_of_b_in_HSE06": "0.58 0.68 -0.45", "quadrupole_coupling_eQVzz/h_MHz": {"HSE06": -5.93, "DD-PBE0": -5.94, "r²SCAN": -5.77, "PBEsol": -5.49}, "η_in_HSE06": 0.4}, {"nucleus": "¹⁷⁷Hf", "count": 1, "place_Å": "-0.10 1.59 -2.31", "from_the_nearest_atom_with_the_most_spin_Å": 3.52, "neighbours": "8 O at 2.10 to 2.37 Å", "spin_on_each_atom": {"HSE06": 0.009, "DD-PBE0": 0.008, "r²SCAN": 0.011, "PBEsol": 0.016}, "spin_in_its_sphere_in_HSE06": {"d": 0.009}, "isotropic_a_MHz": {"HSE06": -6.7, "DD-PBE0": -6.66, "r²SCAN": -8.58, "PBEsol": -5.98}, "axial_b_MHz": {"HSE06": 0.41, "DD-PBE0": 0.41, "r²SCAN": 0.42, "PBEsol": 0.6}, "principal_values_in_HSE06_MHz": [-7.15, -7.08, -5.87], "axis_of_b_in_HSE06": "0.82 0.52 0.25"}, {"nucleus": "²⁹Si", "count": 1, "place_Å": "-0.07 1.60 -5.25", "from_the_nearest_atom_with_the_most_spin_Å": 5.51, "neighbours": "4 O at 1.62 to 1.63 Å", "spin_on_each_atom": {"HSE06": 0.001, "DD-PBE0": 0.001, "r²SCAN": 0.001, "PBEsol": 0.001}, "isotropic_a_MHz": {"HSE06": -1.77, "DD-PBE0": -1.71, "r²SCAN": -1.92, "PBEsol": -2.39}, "axial_b_MHz": {"HSE06": -0.21, "DD-PBE0": -0.2, "r²SCAN": -0.21, "PBEsol": -0.22}, "principal_values_in_HSE06_MHz": [-2.18, -1.6, -1.52], "axis_of_b_in_HSE06": "-0.23 0.75 -0.62"}], "agreement_between_methods": {"about": "Each is against HSE06. The overlap is 1 − Σ|s − s′|/Σ(|s| + |s′|) over all atoms, and is 1 where their spins are the same. The counts and the mean are over the shells above that have a principal value of 5 MHz or more in HSE06, and the mean is of the changes' sizes, in the principal value whose axis lies nearest to that of HSE06's largest. DD-PBE0 has nearly HSE06's share of exact exchange in this host, so their agreement is little test.", "DD-PBE0": {"overlap_of_the_atoms'_spins": 1.0, "shells_with_the_same_sign_of_a": "6 of 6", "same_strongest_shell": true, "mean_change_in_the_largest_principal_value_percent": 1}, "r²SCAN": {"overlap_of_the_atoms'_spins": 0.98, "shells_with_the_same_sign_of_a": "6 of 6", "same_strongest_shell": true, "mean_change_in_the_largest_principal_value_percent": 7}, "PBEsol": {"overlap_of_the_atoms'_spins": 0.94, "shells_with_the_same_sign_of_a": "6 of 6", "same_strongest_shell": true, "mean_change_in_the_largest_principal_value_percent": 6}}, "host_crystal": {"space_group": "I4_1/amd", "primitive_cell_Å": ["3.2906 3.2906 2.9854", "-3.2906 -3.2906 2.9854", "3.2906 -3.2906 -2.9854"], "supercell_matrix": [[3, 1, 1], [-1, 0, 2], [-2, -3, -2]], "nearest_image_Å": 13.7}, "run_times": ["a rough start in PBEsol or PBEsol+U, an HSE06 relaxation, and the couplings in HSE06 and then in the three other methods, in VASP (180 atoms): 9,292 s on 16 vCPUs (AMD EPYC)."]}